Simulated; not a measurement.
{"formula": "LaNiPd", "space_group": "Immm", "property": "relaxed structure and formation energy", "method": {"name": "r²SCAN", "program": "dft", "known_error": "On magnetic metals in our tests, it missed measured formation enthalpies by 0.08 eV per atom and volumes by 2% on average. Its competing phases and elements may have used any of our builds. Put on one zero, their energies agreed within 0.13 meV per atom in nine of ten, but about one magnetic run in fifty ended in another state."}, "notes": ["A learned potential took the relaxation's first steps, and DFT finished it. No distortion of lower symmetry was looked for, except any that an order of spins or orbitals brings, so the crystal may be unstable against one.", "The hull is built from a list of measured and predicted phases of these elements, in the same method. Most of those were relaxed by a learned potential and then loosely by DFT, which in a few left the potential's cell as it was.", "In our tests the cohesive energies of 22 transition metals missed by 0.4 eV per atom on average, and a compound carries its elements' errors in proportion.", "The states at the Fermi level are averaged over about 0.1 eV.", "The formation energy is relative to double hcp La, ferromagnetic fcc Ni and fcc Pd (ferromagnetic in r²SCAN, unlike the real metal; the moments lower that metal by about 10 meV per Pd atom).", "Our list of phases has no other structure of this formula, so none was compared."], "caution": "Some of these results are doubtful; see the notes after them.", "values": {"formation_energy_eV_per_atom": -0.52, "energy_above_hull_meV_per_atom": 90, "cohesive_energy_eV_per_atom": 4.75, "band_gap_eV": 0.0, "states_at_fermi_level_per_eV_per_atom": 0.68, "unenhanced_sommerfeld_coefficient_mJ_per_K2_per_mol_of_atoms": 1.59, "density_g_per_cm3": 8.03, "volume_Å3_per_atom": 20.95, "magnetic_order": "antiferromagnetic", "kind_of_order_is_decided_in_this_method": false, "net_moment_μB_per_formula_unit": 0.0, "dimensions_of_bonding": 3, "is_polar": false, "nearest_neighbours_Å": {"Ni–Ni": 2.27, "Ni–Pd": 2.48, "La–Ni": 3.1}, "neighbours": {"La": "6 Ni (4 at 3.10 and 2 at 3.30 Å), 6 Pd (2 at 3.12 and 4 at 3.19 Å) and 2 La at 3.92 and 3.96 Å", "Ni": "1 Ni at 2.27 Å, 2 Pd at 2.48 Å and 6 La (4 at 3.10 and 2 at 3.30 Å)", "Pd": "2 Ni at 2.48 Å, 1 Pd at 2.69 Å and 6 La (2 at 3.12 and 4 at 3.19 Å)"}, "lowest_mixture_of_other_formulas": [{"formula": "LaNi5", "space_group": "P6/mmm", "share_of_atoms": 0.4, "formation_energy_eV_per_atom": -0.235, "structure_is_from": "the Materials Project"}, {"formula": "LaPd", "space_group": "Cmcm", "share_of_atoms": 0.333, "formation_energy_eV_per_atom": -0.844, "structure_is_from": "the Materials Project"}, {"formula": "La3Pd5", "space_group": "Fdd2", "share_of_atoms": 0.267, "formation_energy_eV_per_atom": -0.879, "structure_is_by_analogy": true}], "energy_above_that_mixture_meV_per_atom": 90}, "structure": {"cell": {"a": 4.222, "b": 7.552, "c": 7.884}, "sites": [["La", "4i", 0, 0, 0.2511], ["Ni", "4g", 0, 0.3499, 0], ["Pd", "4h", 0, 0.322, 0.5]], "relaxed_in": "r²SCAN", "before_relaxation": {"source": "a calculated one from the Alexandria database", "space_group": "Immm", "cell": {"a": 4.255, "b": 7.643, "c": 7.857}, "sites": [["La", "4i", 0, 0, 0.2511], ["Ni", "4g", 0, 0.3497, 0], ["Pd", "4h", 0, 0.3228, 0.5]]}}, "notes_on_the_results": {"notes": ["The magnetic order is undecided, since the lowest states are too close to rank with confidence. DFT often gives a metal weak moments that the real one lacks, so this one's may not be real."]}, "run_times": {"relaxation_and_ground_state": ["The learned potential PET-OMat, first guess at the structure, which DFT may not use (6 atoms): 10 s on 4 vCPUs (AMD EPYC).", "r²SCAN single point, 9 runs: from 5 s (6 atoms, 288 k-points, light settings) to 39 s (12 atoms, 144 k-points, spin-polarised, light settings) on 4 vCPUs (AMD EPYC), summing to 2.4 min.", "r²SCAN single point, 8 runs (spin-polarised): from 16 s (12 atoms, 144 k-points, light settings) to 48 s (12 atoms, 180 k-points, light settings) on 16 vCPUs, summing to 3.3 min.", "r²SCAN relaxation, 2 runs (6 atoms): 8 s (768 k-points, 4 steps) and 18 s (320 k-points, spin-polarised, 5 steps) on 16 vCPUs (AMD EPYC).", "r²SCAN single point with band energies (12 atoms, 384 k-points, bands at 239 k-points, spin-polarised): 63 s on 16 vCPUs (AMD EPYC).", "Together these used 86 vCPU-minutes."]}}